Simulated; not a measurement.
{"material": "amorphous Al₀.₇La₀.₃O₁.₅ on InGaAs₂", "family": "amorphous insulators on silicon, germanium and other cubic channels", "design": {"channel": "InGaAs2", "host": "Al", "guest": "La", "share": 0.3, "nitrogen": 0}, "what": "band alignment of amorphous Al₀.₇La₀.₃O₁.₅ and InGaAs₂(001), as the mean of 10 stacks", "method": "A stack is periodic, with two abrupt interfaces on InGaAs₂(001), and has no native oxide, interlayer or hydrogen. No fixed charge is added. Both of the channel's faces end in Ga and In. The insulator has just enough extra anions to take the electrons of the faces' cut bonds. The channel is an unstrained, ordered cell of eight atoms, and not a random alloy. The insulator was melted and quenched between the faces by the learned potential PET-MAD, with every mass set to 25 u, under restraints that keep the channel whole, its back bonds free of anions, the anions apart and the film unpolarised. Then r²SCAN relaxed it for up to about eight steps at one k-point, with the channel's inner planes held, and lined up the two sides by the potentials at their atoms. The insulator's edges are medians over 6 cells of the glass alone, which PET-MAD quenched and r²SCAN relaxed. They are from PBE0 with 1/ε∞ of exact exchange, in one snapshot of PET-MAD's zero-point and 300 K vibrations. The channel's edges are HSE06's at r²SCAN's lattice, with the valence edge raised as spin–orbit coupling raises r²SCAN's. The code is our DFT code, but for the channel's lattice and spin–orbit shift and the glass's ε∞, which are VASP's. VASP is version 6.6.1, in our patched build r9 for the channel, and our patched build r10 for the permittivity. Stacks and cells of the glass are tested by their structures, with limits of our own, and those that fail are left out of the means. A stack fails if no chain of bonds leads through its insulator, if it holds a molecule of N₂, or if it partly crystallised. A cell of the glass fails for either of the last two reasons, and also counts as partly crystallised if neighbouring cations' bond-order vectors q₆ overlap by over 0.5 on average. One with a bond between two anions is also run in r²SCAN on 2×2×2 k-points, and fails unless it has a gap of at least 0.5 eV there. Any that fail several tests are counted under only one. The method's own check against measurements was made without these tests. PET-MAD gives forces in two ways, as the gradient of its energy and by a quicker direct prediction, which needn't agree with it. The glass alone was quenched with the gradient. The stacks, and the glasses in the method's own check against measurements, were quenched with the direct forces. On average, the middles of the stacks' films are 96% as dense as the glass. The optical permittivity is from r²SCAN in VASP.", "check_against_measurements": {"summary": "This method failed its check, against internal photoemission from one group on 12 channels and photoemission from seven groups on silicon. Between channels, a change in the insulator's conduction edge over the channel's valence edge was 0.68 eV off (root mean square), where 0.5 was allowed and predicting no change gives 0.70. A change of insulator was 0.69 eV off for electrons, against 0.64, and 0.87 for holes, against 0.92. Without silica, both were about twice as far off as predicting no change. Against internal photoemission, the conduction edges of insulators other than silica lay 0.5 eV too low on silicon, on average, and 0.5 eV too high on germanium. Barriers for holes were 0.7 eV too high on average, and Al₂O₃'s and HfO₂'s on silicon 0.9 to 2.3 eV too high. Nine of the alloy channels weren't compared, SiGe among them. The channel's gap, which the barrier for electrons subtracts, is unchecked, as are the density, the permittivity and the bonds.", "properties": {}}, "caveats": ["The potential feels no long-range field, and it sets where the ions near the interface end up, and so the interface's dipole. Melting eight pairs again in r²SCAN moved their mean barriers by up to 0.7 eV, and the standard errors leave that out.", "A stack has a gap if r²SCAN gives it over 0.3 eV at its one k-point. The others are averaged in, and the mean is unsound if they are the majority.", "By our own rule, a cell is partly crystallised if its cations' strongest Bragg peak is over half a perfect crystal's. Glassy ones have 0.15 to 0.4 of it, and some lie between.", "The hybrid's gaps of these glasses can miss those of real films by about 2 eV either way. Silica's is 9.9 eV against a measured 8.9 (Afanas'ev and Stesmans, 2000)."], "against_photoemission": "This very pair wasn't compared. In the check's Al₂O₃ on InGaAs₂, the insulator's conduction edge over the channel's valence edge is 0.27 eV below one group's measured value, and the barrier for holes is 1.33 eV above what follows from that group's gap of the insulator. This design may miss by another amount.", "percent_of_stacks_with_a_gap": 100.0, "channel_gap_ev": 0.52, "values": {"electron_barrier_ev": 3.112, "hole_barrier_ev": 2.9, "insulator_gap_ev": 6.532, "density_g_cm3": 4.082, "optical_permittivity": 3.084}, "standard_errors_of_sampling": {"electron_barrier_ev": 0.079, "hole_barrier_ev": 0.082, "insulator_gap_ev": 0.061, "density_g_cm3": 0.031, "optical_permittivity": 0.024}, "standard_deviation_between_stacks_ev": 0.2, "with_the_glass_edges_from": {"r2scan": {"electron_barrier_ev": 2.352, "hole_barrier_ev": 1.412}, "hse06": {"electron_barrier_ev": 2.645, "hole_barrier_ev": 2.173}, "dielectric_dependent_pbe0_at_rest": {"electron_barrier_ev": 3.212, "hole_barrier_ev": 3.051}}, "tests_of_the_structures": {"stacks": {"calculated": 10, "passed": 10}, "cells_of_the_glass": {"calculated": 6, "passed": 6}}, "definitions": "The barrier for holes is the channel's valence edge less the insulator's, and that for electrons is the insulator's conduction edge less the channel's. By our own rule, the glass's valence edge passes over one filled level for every 20 anions, which in oxides usually puts it 0.2 to 0.7 eV under the highest, and with nitrogen can put it further. Its conduction edge passes over up to as many empty levels that are spread over fewer than ten atoms.", "run_times": ["r²SCAN and HSE06 on the channel's crystal in our DFT code (8 atoms): 279 s on 16 vCPUs (AMD EPYC).", "melt and quench of the insulator on the channel with PET-MAD, 10 runs (250 atoms): 653 to 1,737 s each on 16 vCPUs (AMD EPYC, Intel Xeon).", "r²SCAN relaxation of the stack in our DFT code, 10 runs (250 atoms): 226 to 835 s each on 16 vCPUs (AMD EPYC, Intel Xeon).", "melt, quench and vibrations of the glass with PET-MAD, on its energy's gradient, 6 runs (110 atoms): 4,251 to 4,314 s each on 4 vCPUs (AMD EPYC).", "r²SCAN relaxation of the glass in our DFT code, 6 runs (110 atoms): 75 to 379 s each on 16 vCPUs (AMD EPYC, Intel Xeon).", "levels of the glass in our DFT code, once with HSE06 and twice with dielectric-dependent PBE0, 6 runs (110 atoms): 180 to 323 s each on 16 vCPUs (AMD EPYC)."]}